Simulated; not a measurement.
{"property": "core-level binding energies and their shifts (XPS)", "surface": "amorphous Al₂O₃ with 7.2 OH per nm²", "species": "HfCp2Cl2 (dichlorobis(cyclopentadienyl)hafnium), adsorbed whole. Its Hf is bonded to 1 O of the surface. It accepts 4 hydrogen bonds.", "structure_from": "r²SCAN+rVV10 in our DFT code relaxed it, after a search with a learned potential. It's the lowest structure found in which the adsorbate stays whole, and its reactions, which may lead lower, weren't searched for. In that functional it lies at -1.40 eV from the clean slab and the free adsorbate.", "series": ["Core levels after adsorption of compounds of Hf on amorphous Al₂O₃ with 7.2 OH per nm², changing the ligands", "Core levels after adsorption of HfCp2Cl2 on hydroxylated amorphous oxides, changing the oxide"], "slab": "The slab was cut from a glass that the learned potential PET-MAD-S 1.6 quenched from the melt, and that r²SCAN+rVV10 relaxed to zero stress. Its lower part is held, and carries three split water molecules. That potential placed the water, and annealed the slab, and r²SCAN+rVV10 then chose among several forms. Here its cell has 36 Al, 61 O, 24 H, Hf, 10 C and 2 Cl in all, on 1.11 nm², which makes 0.90 of the added species per nm². This is one patch of 1.1 nm² of one glass, whose sites differ from each other and from other patches'. The clean face is metastable, as a rearranged form of a slab of 111 atoms lies about 1.0 eV lower in r²SCAN+rVV10.", "definition": "A binding energy is the energy that takes one electron out of that atom's core shell, with the other electrons relaxed and the nuclei held, as in the main line of an X-ray photoelectron spectrum (XPS). It counts from the clean face's vacuum level, with the substrate's own lines held where they are on the clean face, as spectra are aligned in practice. A measured spectrum counts from the sample's Fermi level, and so lies several eV lower, so it's the distances between the lines here, the substrate's included, that compare with one. A shift is this line less the other, so that a positive one is a higher binding energy. Its initial-state part is the change in the depth of the shell's Kohn–Sham level without a hole, and its final-state part is the rest, which is negative where the hole is better screened. Satellites, multiplets and vibrations are left out.", "method": "Plane-wave PAW DFT in VASP 6.6.1, in r²SCAN, HSE06 and PBEsol, all on that one structure, with a cutoff of 450 eV, real-space projectors, Gaussian smearing of 0.05 eV, the Γ point, and the Coulomb kernel cut off across the vacuum. The PAW files are Al_GW, O, H, Hf_sv_GW, C and Cl_GW. Each energy is the difference of two self-consistent total energies, with and without the hole (ΔSCF). The hole is spherical and has no spin, and the rest of the core is frozen. The runs have no spin. The electron leaves the slab. Our own classical correction turns the thin slab, with a hole in every cell, into a thick solid with one hole. It treats the hole as a charge in a layered dielectric (after Komsa and Pasquarello, Phys. Rev. Lett. 110, 095505, 2013), whose permittivity is the slab's own answer to a field in r²SCAN. With a hole the bands' fillings are held, with few or no empty bands, so VASP's warnings of too few bands and of their order are expected. The energy is minimised until a step gains under 3 meV, or for at most 16 steps (twice, if those still gain over 30), in PBEsol from the ground state's orbitals, and then in each other functional from the last one's. That aims at the state which grows out of the ground state, though where the hole pulls an empty level down, electrons can drift into it. Charges are Bader's, from critic2, and count the hole's own. They're only a rough guide to a shift, since a hole makes its atom's basin swell, and the border between two atoms of one element moves easily. So a species' gain of Bader electrons overstates what the hole draws from the slab, most of all where its atom is bonded to the surface. A bond here is a distance within about 0.4 Å of the sum of two covalent radii.", "scale": "The calculation gives only differences, so each functional is made to match one measured line of each element, which no shift depends on: Hf 4f7/2 at 14.2 eV from the Fermi level in hafnium (as given by the X-Ray Data Booklet), with HSE06 made to match r²SCAN on HfCl4 gas instead; Cl 2p3/2 at 207.39 eV in HCl gas (as given by Beach, 1985); C 1s at 290.84 eV in CH4 gas (as given by Wang and Chong, 2025); O 1s at 539.9 eV in H2O gas (as given by Ozaki et al., 2016); Al 2p3/2 at 72.7 eV from the Fermi level in aluminium (as given by Preobrajenski et al., 2021), with HSE06 made to match r²SCAN on AlCl3 gas instead. ", "known_errors": "Our lab check was on OH, water and small molecules on oxides, half of them on TiO₂. r²SCAN missed 14 measured shifts between two lines of one element in one sample by 0.30 eV on average, or 11% of their mean size (HSE06 by 0.31 eV and PBEsol by 0.29 eV), and by 1.1 at most, and had the right sign in 14 of the 14 of 0.2 eV or more. It missed 4 distances between lines of unlike elements by 0.34 eV on average, or 0.16% (HSE06 by 0.26 eV and PBEsol by 0.53 eV), and by 0.5 at most. That met our own marks. It had no case like this one, with such a species on this sort of substrate, so these values' errors may be larger. A transition metal's own line in a compound is less sure: r²SCAN missed 6 measured shifts of Ti, Cr, Fe and Co between gases by 0.45 eV on average, or 18% (HSE06 by 0.30 eV). The scale of Hf and Al is set in a metallic crystal, and carries over to other materials less well. On such scales r²SCAN's binding energies of gases were off from measurements by -0.1 to +0.1 eV for Sn, -1.2 to -0.3 eV for Ti, -1.1 to -0.3 eV for Cr, +0.3 to +0.4 eV for Fe and +0.2 to +0.9 eV for Co (at most 0.3%), and no other element was tested. A distance between such a line and another element's has that error too, and shifts between like compounds should be surer. On the molecules by which we chose the PAW files, r²SCAN's shifts differed on average from those of all-electron PySCF, whose whole core relaxes, by 0.04 eV for Hf (2%; 3 molecules; 0.25 eV in the final-state part alone), 0.09 eV for Cl (3%; 7 molecules; 0.03 eV in the final-state part alone), 0.05 eV for C (1%; 10 molecules; 0.03 eV in the final-state part alone), 0.03 eV for O (2%; 8 molecules; 0.05 eV in the final-state part alone) and 0.15 eV for Al (6%; 6 molecules; 0.09 eV in the final-state part alone). In tests on a few insulators and semiconductors, a line moved by 0.03 eV on average and 0.16 at most with the holes twice as far apart, at the same coverage (21 holes, in PBEsol); by 0.03 eV on average and 0.10 at most with a thicker slab (9 holes, in PBEsol); by 0.01 eV on average and 0.08 at most with a finer k-mesh (15 holes, in PBEsol); by 0.03 eV on average and 0.13 at most with a cutoff of 600 eV and exact projectors (9 holes, in r²SCAN). Between our thin slabs of one compound, the distance of the substrate's own lines from each other varies by up to about 0.4 eV (0.7 in SrTiO₃). No shift of a surface species from a free molecule was checked against measurements, and such a one also has the error of the face's vacuum level. The lines are for this coverage, and include the field of the species in the other cells. In three PBEsol tests outside metals, a quarter of the coverage moved a line by 0.14 to 0.37 eV, or 14 to 27% of the species' change to the vacuum level. A line also depends on its structure: bonds 0.02 Å shorter moved one molecule's Hf 4f by 0.22 eV.", "substrate": {"about": "Its own lines are of a hole on one atom near the clean slab's middle, which is only 5 Å under its outermost atoms, moved by their initial-state shifts to the mean of that element's atoms there.", "binding_energy_eV": {"Al 2p3/2": {"r²SCAN": 79.2, "HSE06": 79.16, "PBEsol": 78.93}, "O 1s": {"r²SCAN": 536.03, "HSE06": 535.99, "PBEsol": 536.04}}, "standard_deviation_of_those_atoms'_levels_in_r²SCAN_eV": {"Al": 0.38, "O": 0.44}, "electronic_permittivity_in_the_slab's_middle_in_r²SCAN": 2.8, "change_of_the_vacuum_level_from_the_clean_face's_in_r²SCAN_eV": -0.18}, "lines": [{"line": "Hf 4f7/2", "atom": "Hf1", "which_is": "Hf in HfCp2Cl2, bonded to 10 C and 2 Cl, and to O of the surface", "atoms_like_it_with_itself": 1, "bond_lengths_ang": {"C": "2.49 to 2.54", "Cl": [2.59, 2.68], "surface O": [2.14]}, "height_over_the_clean_face's_outermost_heavy_atom_ang": 1.3, "binding_energy_eV": {"r²SCAN": 21.69, "HSE06": 21.57, "PBEsol": 21.34}, "shifts": [{"from": "free HfCp2Cl2's Hf bonded to 2 Cl and 10 C", "eV": {"r²SCAN": -0.52, "HSE06": -0.51, "PBEsol": -0.61}, "initial-state_part_in_r²SCAN_eV": 0.25, "final-state_part_in_r²SCAN_eV": -0.77}], "in_r²SCAN": {"bader_charge_without_and_with_the_hole_e": [2.27, 2.15], "species'_gain_of_bader_electrons_with_the_hole": 0.15, "correction_for_the_hole's_images_already_included_eV": 3.22}}, {"line": "Cl 2p3/2", "atom": "Cl2", "which_is": "Cl in HfCp2Cl2, bonded to Hf", "atoms_like_it_with_itself": 1, "bond_lengths_ang": {"Hf": [2.59]}, "hydrogen_bonds": ["accepted from O, 2.16 Å from the H"], "height_over_the_clean_face's_outermost_heavy_atom_ang": 1.6, "binding_energy_eV": {"r²SCAN": 203.06, "HSE06": 203.05, "PBEsol": 203.12}, "shifts": [{"from": "free HfCp2Cl2's Cl bonded to Hf", "eV": {"r²SCAN": -1.14, "HSE06": -1.12, "PBEsol": -1.16}, "initial-state_part_in_r²SCAN_eV": -0.45, "final-state_part_in_r²SCAN_eV": -0.69}], "in_r²SCAN": {"bader_charge_without_and_with_the_hole_e": [-0.7, 0.03], "species'_gain_of_bader_electrons_with_the_hole": 0.09, "correction_for_the_hole's_images_already_included_eV": 3.21}}, {"line": "Cl 2p3/2", "atom": "Cl3", "which_is": "Cl in HfCp2Cl2, bonded to Hf", "atoms_like_it_with_itself": 1, "bond_lengths_ang": {"Hf": [2.68]}, "hydrogen_bonds": ["accepted from O, 2.44 Å from the H", "accepted from O, 2.12 Å from the H", "accepted from O, 2.38 Å from the H"], "height_over_the_clean_face's_outermost_heavy_atom_ang": -0.4, "binding_energy_eV": {"r²SCAN": 203.42, "HSE06": 203.38, "PBEsol": 203.47}, "shifts": [{"from": "free HfCp2Cl2's Cl bonded to Hf", "eV": {"r²SCAN": -0.77, "HSE06": -0.79, "PBEsol": -0.8}, "initial-state_part_in_r²SCAN_eV": 0.19, "final-state_part_in_r²SCAN_eV": -0.96}], "in_r²SCAN": {"bader_charge_without_and_with_the_hole_e": [-0.71, -0.01], "species'_gain_of_bader_electrons_with_the_hole": 0.12, "correction_for_the_hole's_images_already_included_eV": 3.07}}, {"line": "C 1s", "atom": "C4", "which_is": "C in HfCp2Cl2, bonded to H, 2 C and Hf", "atoms_like_it_with_itself": 10, "bond_lengths_ang": {"H": [1.08], "C": [1.41, 1.42], "Hf": [2.53]}, "height_over_the_clean_face's_outermost_heavy_atom_ang": 2.4, "binding_energy_eV": {"r²SCAN": 289.7, "HSE06": 289.78, "PBEsol": 289.73}, "shifts": [{"from": "free HfCp2Cl2's C bonded to H, 2 C and Hf", "eV": {"r²SCAN": -0.84, "HSE06": -0.84, "PBEsol": -0.89}, "initial-state_part_in_r²SCAN_eV": -0.1, "final-state_part_in_r²SCAN_eV": -0.74}], "in_r²SCAN": {"bader_charge_without_and_with_the_hole_e": [-0.2, -1.27], "species'_gain_of_bader_electrons_with_the_hole": 0.09, "range_of_the_like_atoms'_initial-state_shifts_from_this_one_eV": [-0.07, 0.12], "correction_for_the_hole's_images_already_included_eV": 3.24}}, {"line": "O 1s", "atom": "O5", "which_is": "surface O bonded to H and Al, and to Hf of the species", "atoms_like_it_with_itself": 1, "bond_lengths_ang": {"H": [0.97], "Al": [1.86], "species Hf": [2.14]}, "hydrogen_bonds": ["donated to Cl, 2.16 Å from the H"], "height_over_the_clean_face's_outermost_heavy_atom_ang": -0.6, "binding_energy_eV": {"r²SCAN": 536.76, "HSE06": 536.73, "PBEsol": 536.73}, "shifts": [{"from": "the substrate's own line", "eV": {"r²SCAN": 0.73, "HSE06": 0.74, "PBEsol": 0.69}, "initial-state_part_in_r²SCAN_eV": 0.62, "final-state_part_in_r²SCAN_eV": 0.11}], "in_r²SCAN": {"bader_charge_without_and_with_the_hole_e": [-1.5, -0.94], "correction_for_the_hole's_images_already_included_eV": 3.08}}], "agreement_of_the_functionals": {"shifts_whose_sign_they_agree_on": 5, "shifts_whose_sign_they_disagree_on": 0, "their_mean_span": "0.05 eV, or 7% of the shifts' mean size"}, "clean_face's_top_atoms'_binding_energies_in_r²SCAN_eV": ["O bonded to H and 2 Al, 1.3 Å deep: 537.32", "O bonded to H and 2 Al, 2.4 Å deep: 537.54", "O bonded to H and Al, 0.0 Å deep: 536.31", "O bonded to H and Al, 0.5 Å deep: 537.19", "O bonded to H and 3 Al, 2.9 Å deep: 537.35", "O bonded to 3 Al, 2.8 Å deep: 535.97", "O bonded to 3 Al, 2.8 Å deep: 536.76", "O bonded to 2 Al, 2.5 Å deep: 535.84"], "structure": {"about": "In Å, with z along the outward normal. The atoms with lines are numbered, and the rest of the species and the slab's nearest atoms follow.", "cell_ang": [[10.363, 0.0, 0.0], [-0.074, 10.699, 0.0], [0.0, 0.0, 26.0]], "atoms": ["Hf1 0.00 0.00 0.00", "Cl2 1.46 -2.12 0.22", "Cl3 -1.44 1.47 -1.71", "C4 2.20 0.68 1.05", "O5 0.09 -0.93 -1.93", "C 2.32 0.95 -0.34", "C 1.42 1.99 -0.65", "C 0.72 2.35 0.53", "C 1.24 1.56 1.59", "H 2.74 -0.07 1.59", "H 2.95 0.41 -1.03", "H 1.26 2.44 -1.62", "H -0.05 3.10 0.61", "H 0.94 1.60 2.62", "C -0.91 -1.05 2.07", "C -1.46 0.25 2.06", "C -2.32 0.35 0.95", "C -2.34 -0.91 0.29", "C -1.49 -1.77 0.99", "H -0.19 -1.44 2.77", "H -1.26 1.04 2.77", "H -2.86 1.24 0.66", "H -2.90 -1.16 -0.60", "H -1.26 -2.79 0.72", "H 0.55 -1.76 -1.71", "Al -0.31 -0.95 -3.74", "H 0.19 1.22 -3.05", "H -2.42 -0.47 -2.82", "H -2.77 3.39 -1.21", "H 5.73 0.41 -1.04", "O 5.33 0.14 -1.87", "O 0.35 -2.71 -3.77", "H 3.76 3.13 -1.56", "O 0.56 0.77 -3.83", "O -2.15 -1.19 -3.41", "H 5.41 -1.71 -2.27", "O 1.83 3.30 -4.14", "O 3.42 0.68 -3.84", "Al 4.87 1.38 -3.01", "O 5.71 -2.55 -2.68", "O 4.33 2.98 -2.31", "Al 2.11 1.64 -4.62", "O -3.53 3.96 -1.30", "O -2.26 0.93 -5.09", "O 6.16 2.35 -3.73"]}, "run_times": ["the ground state of a slab in VASP, in PBEsol and then r²SCAN and then HSE06, with its answer to a field (134 atoms): 946 s on 16 vCPUs (Intel Xeon).", "a core hole of a slab in VASP, in PBEsol and then r²SCAN and then HSE06, 5 runs (134 atoms): 716 to 1,018 s each on 16 vCPUs (AMD EPYC)."]}